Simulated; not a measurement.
{"formula": "AgBiSF2", "space_group": "Cmcm", "property": "electric field gradients and quadrupole couplings", "method": {"name": "r²SCAN", "program": "dft", "known_error": "In our tests on 74 crystals, 83 quadrupole couplings of various elements lay typically 10% from the measured ones, and within 25% four times in five, though small ones can be far off."}, "notes": ["The gradients are for atoms at rest. Vzz is the tensor's principal value of largest size. A coupling is the size of eQVzz/h, for the isotope's tabulated quadrupole moment Q (Stone, IAEA, INDC(NDS)-0833, 2021, and for Bi arXiv:2503.19488). The gradients are calculated with harder PAW data than usual, which can change the gradients at elements other than Bi by about a tenth.", "Spin–orbit coupling is left out, which can move the gradients at and beside Bi. In our tests it moved some heavy elements' by next to nothing, and Bi's in Bi₂Se₃ by over half.", "The remaining notes are on the crystal's structure and ground state.", "r²SCAN puts Cu's and Ag's filled d levels too high, so such a compound's gap is typically 1 to 2 eV too narrow, and can close.", "With spin–orbit coupling a gap in r²SCAN is usually too narrow, so it needn't be nearer the real one than the gap without."], "caution": "Some of these results are doubtful; see the notes after them.", "values": {"sites": {"Ag": {"Vzz_1e21_V_per_m2": -24.5, "asymmetry": 0.02}, "Bi": {"Vzz_1e21_V_per_m2": 38.4, "asymmetry": 0.86, "Vzz_axis": "along c", "isotope": "209Bi", "quadrupole_coupling_size_MHz": 392, "highest_NQR_line_MHz": 61.2}, "S": {"Vzz_1e21_V_per_m2": -3.52, "asymmetry": 0.89, "isotope": "33S", "quadrupole_coupling_size_MHz": 5.9, "highest_NQR_line_MHz": 3.31}, "F": {"Vzz_1e21_V_per_m2": 4.38, "asymmetry": 0.72}}}, "structure": {"cell": {"a": 3.839, "b": 14.141, "c": 7.263}, "sites": [["Ag", "4a", 0, 0, 0], ["Bi", "4c", 0, 0.2613, 0.25], ["S", "4c", 0, 0.896, 0.25], ["F", "8f", 0, 0.3076, 0.5613]], "relaxed_in": "r²SCAN", "starting_structure": "a calculated one from the Open Quantum Materials Database"}, "ground_state": {"method": "r²SCAN", "program": "dft", "energy_above_hull_meV_per_atom": 52, "magnetic_order": "none"}, "notes_on_the_results": {"notes": ["By Löwdin's projections, Bi's p orbital along the axis of Vzz holds 0.43 electrons, and the two across it 0.59 each on average. These counts move charge from anions to cations, so they compare only between sites with like neighbours, and to about 0.03 electron. In our tests an imbalance of under 0.2 electron followed the gradient poorly.", "Where the asymmetry is near 1, Vzz's sign and axis say little."]}, "run_times": {"this_property": ["r²SCAN single point with electric field gradients (10 atoms, 192 k-points, 800 eV cutoff): 27 s on 4 vCPUs (AMD EPYC).", "r²SCAN single point (10 atoms, 192 k-points): 14 s on 4 vCPUs (AMD EPYC).", "Together these used 2.7 vCPU-minutes."]}}